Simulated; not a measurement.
{"formula": "BaAu3Ge", "space_group": "P4/nmm", "property": "dilute substitutional solute", "of": {"solute": "B", "on_the_site_of": "Ge"}, "method": {"name": "r²SCAN supercell, relaxed in a fixed cell and corrected for its strain", "program": "dft", "known_error": "In pure non-magnetic metals, plain r²SCAN missed 22 measured heats of solution by 0.13 eV on average and up to 0.5, 32 changes of volume by 0.6 Å³ and up to 3.8, with transition metals' the worst, and 18 bindings with a vacancy by 0.07 eV and up to 0.2, and all three heats at saturation were 0.3 to 0.7 eV too high; no compound was checked."}, "notes": ["One atom of B took the place of one of Ge in a supercell of 60 atoms that repeats every 10.8 Å, and the atoms were relaxed in the fixed cell.", "The values leave out spin–orbit coupling."], "structure": {"origin_choice": 2, "cell": {"a": 6.538, "c": 5.498}, "sites": [["Ba", "2a", 0.75, 0.25, 0], ["Au", "2c", 0.25, 0.25, 0.1764], ["Au", "4e", 0, 0, 0.5], ["Ge", "2c", 0.25, 0.25, 0.7145]], "relaxed_in": "r²SCAN", "starting_structure": "a calculated one from the Materials Cloud three-dimensional crystals database, as copied in the data set Massive Atomic Diversity"}, "values": {"replaces": "Ge", "heat_of_solution_from_its_element_eV": 1.09, "chemical_potential_of_the_replaced_atom_for_that_heat_from_its_element_eV": -0.31, "heat_of_solution_at_saturation_eV": 1.32, "change_of_volume_Å3_per_solute_atom": -10.3}, "ground_state": {"method": "r²SCAN", "program": "dft", "energy_above_hull_meV_per_atom": 0, "magnetic_order": "none"}, "notes_on_the_results": {"notes": ["Its heat of solution on Ge is 1.09 eV, counted from α-rhombohedral B (space group R-3m). That is for the growth of the host that favours the solute most, with a chemical potential, counted from the element at 0 K, of −0.31 eV for Ge, in equilibrium with solid BaAu₅ from the Materials Project and solid BaAu₂ from the Materials Project. At saturation the heat on Ge is 1.32 eV, with chemical potentials, counted from the elements at 0 K, of −0.23 eV for B and −0.31 eV for Ge, in equilibrium with solid BaAu₅ from the Materials Project, solid BaAu₂ from the Materials Project and solid BaB₆ from the Materials Project. The higher the heat at saturation, the less dissolves there. The other elements' sites weren't calculated, and may be cheaper.", "Relaxing moves the nearest atoms: 6 Au by between 0.73 Å inwards and 0.02 Å outwards. The B ends 0.39 Å off the site, and as nearest neighbours has 6 Au at 2.20 to 2.58 Å. By the cell's stress and the host's bulk modulus, each atom of B would shrink the crystal by 10.3 Å³, or 44% of a mean atom's volume. For the fixed cell's strain, 0.01 eV has been taken off its energy there. One Ba lies 7.8 Å away, about as far as the supercell reaches, yet its bond to one Ge, which is 5.5 Å from the defect, goes from 3.63 to 3.52 Å. So the distortion may be that of the defect and its copies together, and a lone one's may differ. This state has no moments, and no run started with one on the solute.", "No site between the atoms was calculated, and B usually prefers one in a metal. The cell was relaxed again after the B had been pushed 0.3 Å off its place, so that no symmetry could hold it. That gained no more than 0.02 eV. A lower form may still have been missed. Zero-point motion and the entropy of vibrations are left out."]}, "run_times": {"this_property": ["Choice of a supercell: 3 s on 16 vCPUs (AMD EPYC).", "r²SCAN single point, 4 runs: from 57 s (10 atoms, 720 k-points) to 3.4 min (60 atoms, 120 k-points) on 16 vCPUs (AMD EPYC), summing to 6.4 min.", "r²SCAN relaxation in a fixed cell, 3 runs (60 atoms, 12 k-points): from 68 s (6 steps) to 2.1 min (7 steps) on 16 vCPUs (AMD EPYC), summing to 5.0 min.", "Together these used 3.0 vCPU-hours.", "Its runs, timed or not, include those on the perfect crystal, but not any shared ones behind its elements' energies and its competing phases."]}}